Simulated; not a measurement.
{"series": "On surfaces of Al₂O₃ that end in a halide, a metal atom takes 3 Me₂amd in exchange for the surface's halide", "what_changes": "the face or the site", "about": "These values are gathered from the members' own records, and the series may have further members that aren't given here. A pair of members is compared in the methods that have both. The methods disagree on it if two put it in opposite orders, each by more than any stated margin, and it's otherwise too close to tell if one is within that margin. Signs are counted likewise. A percentage is null where the mean size is within the margin. Agreement between methods doesn't show that they're right.", "quantities": [{"quantity": "the energy to take up the last ligand from its acid, in eV", "methods_and_checks": ["A model of a step in thermal atomic layer etching. Materials and reagents are varied systematically, so this pair needn't be a known or workable etch. Each value is the energy of its equation's right side less the left, so a large positive one is a very unfavourable step. What isn't in square brackets is a gas. Each gas is the one written molecule, though some would condense or form dimers, as those of Al and Ga do strongly. Plane-wave PAW DFT, with no zero-point terms. Learned potentials proposed the structures, r²SCAN+rVV10 converged them, and any other method is a single point on those. RPBE has no dispersion term, so can put a state that dispersion binds, as it does a large adsorbed molecule, far too high. This sort missed our check against the temperatures at which chlorosilanes and TiCl₄ begin to etch fluoride powders, which tests only an order. Over 17 cases, the energy of an atom's whole removal from one flat face in r²SCAN+rVV10 put 28 of 38 like pairs (74%) in the measured order, where the mark was 75% and chance gives 50%. Those cases rest on seven slabs, and no other ligand or sort of surface was tested. With two or more ligands on the atom, one search alone can miss a far lower form. "], "members": [{"member": "amorphous Al₂O₃ with 7.2 F per nm²", "note": "[Al with 2 Me₂amd] + H(Me₂amd) → [Al with 3 Me₂amd] + HF. With 2 Me₂amd, the Al atom has moved 2.9 Å from its site. With 3 Me₂amd, the Al atom has moved 2.4 Å from its site, and is already partly removed. Me₂amd is N,N'-dimethylacetamidinate. The whole face can rebuild to a lower form. Its own record lists a doubt.", "r²SCAN+rVV10": 1.53, "HSE06-D3(BJ)": 1.26, "rev-vdW-DF2": 1.44, "RPBE": 2.34, "ωB97M-V": 1.52}, {"member": "fluorinated α-Al₂O₃(0001), with 10.2 F per nm²", "note": "[Al with 2 Me₂amd] + H(Me₂amd) → [Al with 3 Me₂amd] + HF. It starts from a rebuilt surface, 0.97 eV below the prepared one in r²SCAN+rVV10, in which the Al atom has moved 5.5 Å and has 3 F and 3 O as neighbours. Me₂amd is N,N'-dimethylacetamidinate. By a learned potential, the surface with 3 Me₂amd on its Al atom and 3 F fewer is metastable by about 0.5 eV. Its own record lists a doubt.", "r²SCAN+rVV10": 1.23, "HSE06-D3(BJ)": 1.14, "rev-vdW-DF2": 1.24, "RPBE": 2.59, "ωB97M-V": 1.12}, {"member": "fluorinated α-Al₂O₃(0001), with 15.3 F per nm²", "note": "[Al with 2 Me₂amd] + H(Me₂amd) → [Al with 3 Me₂amd] + HF. With 2 Me₂amd, the Al atom has moved 3.0 Å from its site, and is already partly removed. With 3 Me₂amd, the Al atom has moved 5.2 Å from its site, and is already partly removed. Me₂amd is N,N'-dimethylacetamidinate. Its own record lists a doubt.", "r²SCAN+rVV10": 1.61, "HSE06-D3(BJ)": 1.57, "rev-vdW-DF2": 1.55, "ωB97M-V": 1.46}]}, {"quantity": "the energy for the atom to leave with its ligands, in eV", "methods_and_checks": ["A model of a step in thermal atomic layer etching. Materials and reagents are varied systematically, so this pair needn't be a known or workable etch. Each value is the energy of its equation's right side less the left, so a large positive one is a very unfavourable step. What isn't in square brackets is a gas. Each gas is the one written molecule, though some would condense or form dimers, as those of Al and Ga do strongly. Plane-wave PAW DFT, with no zero-point terms. Learned potentials proposed the structures, r²SCAN+rVV10 converged them, and any other method is a single point on those. RPBE has no dispersion term, so can put a state that dispersion binds, as it does a large adsorbed molecule, far too high. This sort missed our check against the temperatures at which chlorosilanes and TiCl₄ begin to etch fluoride powders, which tests only an order. Over 17 cases, the energy of an atom's whole removal from one flat face in r²SCAN+rVV10 put 28 of 38 like pairs (74%) in the measured order, where the mark was 75% and chance gives 50%. Those cases rest on seven slabs, and no other ligand or sort of surface was tested. With two or more ligands on the atom, one search alone can miss a far lower form. "], "members": [{"member": "amorphous Al₂O₃ with 7.2 F per nm²", "note": "[Al with 3 Me₂amd] → [vacancy] + Al(Me₂amd)₃. With 3 Me₂amd, the Al atom has moved 2.4 Å from its site, and is already partly removed. The whole face can rebuild to a lower form. Its own record lists a doubt.", "r²SCAN+rVV10": 3.09, "HSE06-D3(BJ)": 3.19, "rev-vdW-DF2": 2.63, "RPBE": -0.2, "ωB97M-V": 3.2}, {"member": "fluorinated α-Al₂O₃(0001), with 10.2 F per nm²", "note": "[Al with 3 Me₂amd] → [vacancy] + Al(Me₂amd)₃. It starts from a rebuilt surface, 0.97 eV below the prepared one in r²SCAN+rVV10, in which the Al atom has moved 5.5 Å and has 3 F and 3 O as neighbours. By a learned potential, the surface with 3 Me₂amd on its Al atom and 3 F fewer is metastable by about 0.5 eV. Its own record lists a doubt.", "r²SCAN+rVV10": 5.41, "HSE06-D3(BJ)": 5.46, "rev-vdW-DF2": 4.73, "RPBE": 1.14, "ωB97M-V": 5.64}, {"member": "fluorinated α-Al₂O₃(0001), with 15.3 F per nm²", "note": "[Al with 3 Me₂amd] → [vacancy] + Al(Me₂amd)₃. With 3 Me₂amd, the Al atom has moved 5.2 Å from its site, and is already partly removed. Its own record lists a doubt.", "r²SCAN+rVV10": 1.36, "HSE06-D3(BJ)": 1.35, "rev-vdW-DF2": 1.05, "ωB97M-V": 1.59}]}, {"quantity": "the energy of the whole removal from this site, in eV", "methods_and_checks": ["A model of a step in thermal atomic layer etching. Materials and reagents are varied systematically, so this pair needn't be a known or workable etch. Each value is the energy of its equation's right side less the left, so a large positive one is a very unfavourable step. What isn't in square brackets is a gas. Each gas is the one written molecule, though some would condense or form dimers, as those of Al and Ga do strongly. Plane-wave PAW DFT, with no zero-point terms. Learned potentials proposed the structures, r²SCAN+rVV10 converged them, and any other method is a single point on those. RPBE has no dispersion term, so can put a state that dispersion binds, as it does a large adsorbed molecule, far too high. This sort missed our check against the temperatures at which chlorosilanes and TiCl₄ begin to etch fluoride powders, which tests only an order. Over 17 cases, the energy of an atom's whole removal from one flat face in r²SCAN+rVV10 put 28 of 38 like pairs (74%) in the measured order, where the mark was 75% and chance gives 50%. Those cases rest on seven slabs, and no other ligand or sort of surface was tested. With two or more ligands on the atom, one search alone can miss a far lower form. "], "members": [{"member": "amorphous Al₂O₃ with 7.2 F per nm²", "note": "[surface] + 3 H(Me₂amd) → [vacancy] + Al(Me₂amd)₃ + 3 HF. The whole face can rebuild to a lower form. Its own record lists a doubt.", "r²SCAN+rVV10": 4.26, "HSE06-D3(BJ)": 3.94, "rev-vdW-DF2": 3.69, "RPBE": 3.3, "ωB97M-V": 4.1}, {"member": "fluorinated α-Al₂O₃(0001), with 10.2 F per nm²", "note": "[surface] + 3 H(Me₂amd) → [vacancy] + Al(Me₂amd)₃ + 3 HF. It starts from a rebuilt surface, 0.97 eV below the prepared one in r²SCAN+rVV10, in which the Al atom has moved 5.5 Å and has 3 F and 3 O as neighbours. Its own record lists a doubt.", "r²SCAN+rVV10": 5.39, "HSE06-D3(BJ)": 5.02, "rev-vdW-DF2": 4.81, "RPBE": 4.41, "ωB97M-V": 5.24}, {"member": "fluorinated α-Al₂O₃(0001), with 15.3 F per nm²", "note": "[surface] + 3 H(Me₂amd) → [vacancy] + Al(Me₂amd)₃ + 3 HF. Its own record lists a doubt.", "r²SCAN+rVV10": 5.79, "HSE06-D3(BJ)": 5.33, "rev-vdW-DF2": 4.93, "RPBE": 4.0, "ωB97M-V": 5.61}], "agreement": {"margin": 0.03, "all methods but RPBE": {"on_each_member's_sign": {"agree": 3, "disagree": 0}, "on_each_pair's_order": {"agree": 3, "disagree": 0}}, "all methods": {"on_each_member's_sign": {"agree": 3, "disagree": 0}, "on_each_pair's_order": {"agree": 2, "disagree": 1}}, "HSE06-D3(BJ) against r²SCAN+rVV10": {"on_each_member's_sign": {"agree": 3, "disagree": 0}, "on_each_pair's_order": {"agree": 3, "disagree": 0}, "mean_difference": -0.383, "mean_absolute_difference_as_percent_of_the_mean_size": 7.4, "mean_absolute_difference_in_changes_between_members_as_percent_of_their_mean_size": 9.2}, "rev-vdW-DF2 against r²SCAN+rVV10": {"on_each_member's_sign": {"agree": 3, "disagree": 0}, "on_each_pair's_order": {"agree": 3, "disagree": 0}, "mean_difference": -0.67, "mean_absolute_difference_as_percent_of_the_mean_size": 13.0, "mean_absolute_difference_in_changes_between_members_as_percent_of_their_mean_size": 19.0}, "ωB97M-V against r²SCAN+rVV10": {"on_each_member's_sign": {"agree": 3, "disagree": 0}, "on_each_pair's_order": {"agree": 3, "disagree": 0}, "mean_difference": -0.163, "mean_absolute_difference_as_percent_of_the_mean_size": 3.2, "mean_absolute_difference_in_changes_between_members_as_percent_of_their_mean_size": 2.0}, "RPBE against r²SCAN+rVV10": {"on_each_member's_sign": {"agree": 3, "disagree": 0}, "on_each_pair's_order": {"agree": 2, "disagree": 1}, "mean_difference": -1.24, "mean_absolute_difference_as_percent_of_the_mean_size": 24.2, "mean_absolute_difference_in_changes_between_members_as_percent_of_their_mean_size": 54.2}}}]}